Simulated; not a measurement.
{"formula": "BaLa8Ir4", "space_group": "C2/m", "property": "electric field gradients and quadrupole couplings", "method": {"name": "r²SCAN", "program": "our DFT code", "known_error": "In our tests on 74 crystals, none a known magnet or with a U, 83 quadrupole couplings lay typically 10% from the measured ones, but small ones can be far off, and in four salts with nearly degenerate d orbitals Fe's Mössbauer splittings were mostly 1.6 to 3 times too large."}, "notes": ["The gradients are for atoms at rest. Vzz is the tensor's principal value of largest size. A coupling is the size of eQVzz/h, for the isotope's tabulated quadrupole moment Q (Stone, IAEA, INDC(NDS)-0833, 2021). A site's number counts its element's sites in the structure's order. The gradients are calculated with harder PAW data than usual, which can change the gradients at elements other than Ir by about a tenth.", "Spin–orbit coupling is left out, which can move the gradients at and beside Ir. In our tests it moved some heavy elements' by next to nothing, and Bi's in Bi₂Se₃ by over half.", "The gradients are those of the magnetic state, whose order, uneven filling of the orbitals or slight distortion can give a site a gradient or an asymmetry that the structure's symmetry forbids. Where it makes a site's atoms differ, the largest is given. An NQR line leaves out the hyperfine field of that order, which would split it."], "caution": "Some of these results are doubtful; see the notes after them.", "values": {"sites": {"Ba": {"Vzz_1e21_V_per_m2": null}, "La1": {"Vzz_1e21_V_per_m2": 6.62, "asymmetry": 0.42, "isotope": "139La", "quadrupole_coupling_size_MHz": 33.0, "highest_NQR_line_MHz": 6.94}, "La2": {"Vzz_1e21_V_per_m2": 3.26, "asymmetry": 0.43, "isotope": "139La", "quadrupole_coupling_size_MHz": 16.2, "highest_NQR_line_MHz": 3.41}, "La3": {"Vzz_1e21_V_per_m2": 4.15, "asymmetry": 0.26, "isotope": "139La", "quadrupole_coupling_size_MHz": 20.7, "highest_NQR_line_MHz": 4.4}, "La4": {"Vzz_1e21_V_per_m2": 6.29, "asymmetry": 0.2, "isotope": "139La", "quadrupole_coupling_size_MHz": 31.3, "highest_NQR_line_MHz": 6.68}}}, "structure": {"cell": {"a": 20.757, "b": 4.307, "c": 14.142, "beta": 132.17}, "sites": [["Ba", "2a", 0, 0, 0], ["La", "4i", 0.043, 0, 0.728], ["La", "4i", 0.2889, 0, 0.9324], ["La", "4i", 0.3343, 0, 0.6487], ["La", "4i", 0.358, 0, 0.4034], ["Ir", "4i", 0.1455, 0, 0.4646], ["Ir", "4i", 0.3353, 0, 0.1785]], "relaxed_in": "r²SCAN", "starting_structure": "a calculated one from the Alexandria database"}, "ground_state": {"method": "r²SCAN", "program": "our DFT code", "energy_above_hull_meV_per_atom": 6, "magnetic_order": "ferromagnetic", "kind_of_order_is_decided_in_this_method": false}, "notes_on_the_results": {"notes": ["In 10²¹ V/m², Vzz comes out as −3.05 (asymmetry 0.72) at Ba. That isn't given as a value, since it changes much with the k-points.", "At Ir1, a coarser mesh of k-points changes the gradient by 15%.", "At Ir2, a coarser mesh of k-points changes the gradient by 12%.", "By Löwdin's projections, Ir1's d orbitals hold 8.11 electrons, and dxy + dx²−y² − (dxz + dyz)/2 − dz² is −0.01, with z along the axis of Vzz; Ir2's d orbitals hold 8.12 electrons, and dxy + dx²−y² − (dxz + dyz)/2 − dz² is 0.00, with z along the axis of Vzz. These counts move charge from anions to cations, so they compare only between sites with like neighbours, and to about 0.03 electron. A positive imbalance makes Vzz more positive, but uneven p orbitals, which aren't counted, often outweigh it.", "The gradient at Ir1 and Ir2 is less sure than the known error says. In our repeats of gradients over 0.3 × 10²¹ V/m² that passed our other checks, our DFT code's and VASP's sizes differed by over a quarter at 17 of 48 sites of Ni and 12 of 44 of Ir, against 4% of all others.", "At La1, La2, La3 and La4, a coarser mesh of k-points may change the gradient by up to a quarter, or by 0.04 × 10²¹ V/m² where it is small.", "Where the asymmetry is near 1, Vzz's sign and axis say little.", "The remaining notes are on the crystal's structure and ground state.", "The magnetic order is undecided, since the lowest states are too close to rank with confidence. DFT often gives a metal weak moments that the real one lacks, so this one's may not be real."]}, "run_times": {"this_property": ["Our DFT code, r²SCAN single point with electric field gradients, 2 runs (13 atoms, spin-polarised, 800 eV cutoff): 8.8 min (192 k-points) and 16 min (432 k-points) on 16 vCPUs (AMD EPYC).", "Our DFT code, r²SCAN single point, 2 runs (13 atoms, 192 k-points, spin-polarised): 2.3 to 4.1 min each on 16 vCPUs (AMD EPYC).", "Together these used 8.2 vCPU-hours."]}}